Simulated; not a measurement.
{"formula": "TlInTe2", "space_group": "I4/mcm", "property": "a U for most anions' p and metals' d shells, and the gap", "method": {"name": "ACBN0, starting from the crystal as relaxed in r²SCAN+rVV10", "program": "Octopus 16.4; Quantum ESPRESSO 7.5", "run_in": "PBEsol+U by ACBN0", "as_run": ["Octopus calculated a U, less its J, for each shell below, from its own orbitals and occupations by ACBN0, self-consistently in PBEsol, without spin or spin–orbit coupling and with no atom moved."], "by_quantity": ["band gap: PBEsol with ACBN0's U's"], "in_general": "ACBN0 gives most anions' p shells and most metals' filled or filling d shells a U, from their Hartree–Fock energy, self-consistently in PBEsol without spin–orbit coupling. Its orbitals aren't orthogonalised, which can change gaps by 1 eV. A magnet starts from its ground state's order, and its orbitals' states aren't searched. On 67 crystals, four magnetic, our tests missed measured gaps by 0.5 eV on average, and by up to 2.4. Octopus calculates the U's and the bands, and Quantum ESPRESSO checks the gap with the same U's. Our own scripts read the gaps from them."}, "notes": ["Octopus calculated a U, less its J, for each shell below, from its own orbitals and occupations by ACBN0, self-consistently in PBEsol, without spin or spin–orbit coupling and with no atom moved.", "Hubbard U: In 4d 16.06, Tl 5d 13.95 and Te 5p 3.26 eV. No other shell gets one. A state counts towards a U by its share on that shell, so the U is smaller, often by half, where the shell's band mixes with another.", "The band edges were sought on the k-mesh, and at the ground state's own edges and nearest valleys."], "structure": {"cell": {"a": 8.525, "c": 7.22}, "sites": [["Tl", "4a", 0, 0, 0.25], ["In", "4b", 0, 0.5, 0.25], ["Te", "8h", 0.1803, 0.6803, 0]], "relaxed_in": "r²SCAN+rVV10", "starting_structure": "a measured one from the Crystallography Open Database"}, "values": {"band_gap_by_ACBN0_in_eV": 0.73, "mean_U_of_the_most_electronegative_anion's_p_shell_by_ACBN0_in_eV": 3.3}, "notes_on_the_results": {"notes": ["Band gap: those U's give 0.73 eV (Quantum ESPRESSO, which checks it, gives 0.73 eV). It is indirect, and the least direct one is 1.11 eV. In plain PBEsol, on the same structure, the gap is 0.37 eV."]}, "run_times": {"this_calculation": ["Octopus, PBEsol ACBN0 self-consistent DFT+U ground state with a second run without U (8 atoms, 2×2×2 k-mesh, 42×42×42 real-space grid): 13 min on 16 vCPUs (AMD EPYC)."]}}